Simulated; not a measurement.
{"formula": "InGaP2", "space_group": "P-4m2", "property": "point defect", "of": {"defect": "Ga on In's site"}, "method": {"name": "DD-RSH-CAM supercell at one k-point, with the atoms relaxed from where r²SCAN left them after a search in PBEsol, and corrected for its size, with r²SCAN's changes of energy in a larger supercell of 96 atoms", "program": "VASP 6.6.1, with our DFT code for the band gap and the permittivities, and pydefect 0.10.1 for the correction", "known_error": "This sort of defect wasn't checked systematically, but donors' levels deeper than 0.1 eV were 0.4 eV from measured ones on average, and anion vacancies' 0.2 eV; those tests had no larger supercell and no relaxation in the hybrid."}, "notes": ["Charges from +2 to −2 were calculated, in a supercell of 48 atoms whose images lie 10.6 Å apart. There, at one mean-value k-point, away from Γ, VASP relaxed 15 defect structures with PBEsol, and then, with r²SCAN, the best at each charge that the defect held. A relaxation stops, often at its first step in the second functional, once it is predicted to gain under 4 meV more in the first or 8 meV in the second, and that gain is counted. One that runs out of steps may have up to 50 meV left. The size correction (after Kumagai and Oba) uses a static permittivity of 12.2 to 12.3 by axis.", "An electron that might trap itself beside it wasn't sought. Only the nearest neighbours are listed, so longer bonds may be left out.", "The remaining notes are on the crystal's structure and ground state.", "The gap in r²SCAN is typically 20 to 30% too narrow, by our tests."], "caution": "The crystal's structure or ground state is in some doubt; see the notes after the results.", "values": {"host_band_gap_eV": 1.82, "stable_charges": [0], "transition_levels": []}, "structure": {"cell": {"a": 4.002, "c": 5.718}, "sites": [["In", "1a", 0, 0, 0], ["Ga", "1c", 0.5, 0.5, 0.5], ["P", "2g", 0, 0.5, 0.2714]], "relaxed_in": "r²SCAN", "starting_structure": "an ordered model of a disordered alloy, made by putting other elements into a structure from the Materials Project or the Crystallography Open Database and relaxing it with the learned potential PET-OMat"}, "ground_state": {"method": "r²SCAN", "program": "our DFT code", "energy_above_hull_meV_per_atom": 29, "magnetic_order": "none"}, "notes_on_the_results": {"notes": ["VASP then relaxed the perfect cell and two of the defect's structures in DD-RSH-CAM, on the same lattice. The perfect cell's atoms moved by up to 0.02 Å, which gained 0.01 eV, and the defect's structures were given the same moves beforehand. The valence-band top is the perfect cell's highest level, moved by r²SCAN's step from its k-point to the true top. The gap of 1.82 eV is DD-RSH-CAM's by our DFT code on r²SCAN's structure, plus the 0.01 eV by which relaxing widened it at the cell's k-point. DD-RSH-CAM's share of exact exchange falls from 100% at short range to 10% at long range, which is the inverse of the crystal's electronic permittivity, and is half way between at 0.4 Å.", "With r²SCAN, VASP also relaxed the states that are stable or nearly so in a larger supercell, of 96 atoms whose images lie 14.0 Å apart, and corrected them likewise. That changed their energies by −0.01 eV at 0. DD-RSH-CAM wasn't run in that cell, and its energies at those charges are given the same changes.", "The defect is neutral at every Fermi level, with no level found in the gap. No positive state was found to be stable in the gap. No negative state was found to be stable in the gap.", "Counting from the valence-band top, the study from r²SCAN's energies, in HSE06's gap of 1.8 eV, has no level in the gap.", "At a charge of 0, it has 4 P at 2.39 Å, where In had 4 P at 2.53 Å.", "The defect's own relaxation in DD-RSH-CAM gained 0.01 eV at +2 and 0.01 eV at 0.", "The remaining notes are on the crystal's structure and ground state.", "Another structure of this formula, one from Alexandria in space group I-42d, lies 17 meV per atom below the crystal."]}, "run_times": {"this_property": ["Our DFT code, r²SCAN DFPT permittivity and Born charges with their ground state (4 atoms, 256 k-points, 864-point k-mesh for the density and further k-points of its own for the field's response): 60 s on 4 vCPUs (AMD EPYC).", "Our DFT code, RPA@r²SCAN dielectric matrix at one q-point with its ground state (4 atoms, 4 k-points, 822 empty bands, 150 eV screening cutoff): 6 s on 4 vCPUs (AMD EPYC).", "Our DFT code, DD-RSH-CAM single point (4 atoms, 245 k-points): 14 s on 16 vCPUs (AMD EPYC).", "Our DFT code, DD-RSH-CAM's screened stand-in single point with band energies (4 atoms, 245 k-points, bands at 1 k-point): 24 s on 16 vCPUs (AMD EPYC).", "Our DFT code, r²SCAN single point (4 atoms, 96 k-points): 8 s on 4 vCPUs (Intel Xeon Platinum 8488C).", "Our DFT code, HSE06 single point with band energies (4 atoms, 245 k-points, bands at 1 k-point): 27 s on 16 vCPUs (AMD EPYC).", "Our DFT code, r²SCAN single point with band energies (4 atoms, 245 k-points, bands at 4 k-points): 6 s on 4 vCPUs (AMD EPYC).", "Our DFT code, r²SCAN DFPT Γ-point phonons, permittivity and Born charges with their ground state (4 atoms, 256 k-points, 864-point k-mesh for the density and further k-points of its own for the field's response): 58 s on 4 vCPUs (Intel Xeon 6975P-C).", "pydefect, finite-size charge corrections, 16 runs: 2 s each on 4 vCPUs (AMD EPYC), summing to 32 s.", "Its runs, timed or not, include those on the perfect crystal, and the semilocal search for the defect's structures."]}}